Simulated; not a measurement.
{"formula": "Zr2CuAl", "space_group": "P4/mmm", "property": "relaxed structure and formation energy", "method": {"name": "r²SCAN", "program": "dft", "known_error": "On alloys and other crystals with few anions or none in our tests, it missed measured formation enthalpies by 0.05 eV per atom and volumes by 1.5% on average. Its competing phases and elements may have used any of our builds. Put on one zero, their energies agreed within 0.13 meV per atom in nine of ten, but about one magnetic run in fifty ended in another state."}, "notes": ["A learned potential took the relaxation's first steps, and DFT finished it. No distortion of lower symmetry was looked for, except any that an order of spins or orbitals brings, so the crystal may be unstable against one.", "The hull is built from a list of measured and predicted phases of these elements, in the same method. Most of those were relaxed by a learned potential and then loosely by DFT, which in a few left the potential's cell as it was.", "In our tests the cohesive energies of 22 transition metals missed by 0.4 eV per atom on average, and a compound carries its elements' errors in proportion.", "The states at the Fermi level are averaged over about 0.1 eV.", "The formation energy is relative to ω-Zr (lower in r²SCAN than its usual form), fcc Cu and fcc Al.", "Our list of phases has no other structure of this formula, so none was compared."], "values": {"formation_energy_eV_per_atom": -0.312, "energy_above_hull_meV_per_atom": 64, "cohesive_energy_eV_per_atom": 5.03, "band_gap_eV": 0.0, "states_at_fermi_level_per_eV_per_atom": 0.55, "unenhanced_sommerfeld_coefficient_mJ_per_K2_per_mol_of_atoms": 1.28, "density_g_per_cm3": 6.28, "volume_Å3_per_atom": 18.06, "magnetic_order": "none", "dimensions_of_bonding": 3, "is_polar": false, "nearest_neighbours_Å": {"Zr–Cu": 2.83, "Zr–Al": 2.97}, "neighbours": {"Zr": "4 Cu at 2.83 Å, 4 Al at 2.97 Å and 4 Zr at 3.06 Å [cuboctahedron]", "Cu": "8 Zr at 2.83 Å and 4 Cu at 3.06 Å [cuboctahedron]", "Al": "8 Zr at 2.97 Å and 4 Al at 3.06 Å [cuboctahedron]"}, "shortest_distances_of_other_pairs_Å": {"Cu–Al": 3.86}, "lowest_mixture_of_other_formulas": [{"formula": "Zr4Al3", "space_group": "P6/mmm", "share_of_atoms": 0.565, "formation_energy_eV_per_atom": -0.512, "structure_is_from": "the Materials Project"}, {"formula": "Zr7Cu10", "space_group": "Cmce", "share_of_atoms": 0.411, "formation_energy_eV_per_atom": -0.183, "structure_is_from": "the Materials Project"}, {"formula": "ZrCuAl", "space_group": "P-62m", "share_of_atoms": 0.024, "formation_energy_eV_per_atom": -0.475, "structure_is_from": "Alexandria"}], "energy_above_that_mixture_meV_per_atom": 64}, "structure": {"cell": {"a": 3.057, "c": 7.73}, "sites": [["Zr", "2g", 0, 0, 0.2369], ["Cu", "1c", 0.5, 0.5, 0], ["Al", "1d", 0.5, 0.5, 0.5]], "relaxed_in": "r²SCAN", "before_relaxation": {"source": "a calculated one from the Alexandria database", "space_group": "P4/mmm", "cell": {"a": 3.085, "c": 7.71}, "sites": [["Zr", "2g", 0, 0, 0.2382], ["Cu", "1c", 0.5, 0.5, 0], ["Al", "1d", 0.5, 0.5, 0.5]]}}, "notes_on_the_results": {"notes": ["No lower state came from starting with parallel or opposed spins. The first, coarse run had moments, which died in the relaxation."]}, "run_times": {"relaxation_and_ground_state": ["The learned potential PET-MAD, first guess at the structure, which DFT may not use (4 atoms): 9 s on 4 vCPUs (Intel Xeon).", "r²SCAN single point, 12 runs: from 5 s (4 atoms, 432 k-points, light settings) to 14 s (8 atoms, 256 k-points, spin-polarised, light settings) on 4 vCPUs (AMD EPYC), summing to 1.7 min.", "r²SCAN relaxation, 2 runs (4 atoms, 576 k-points, spin-polarised, 5 steps): 19 to 20 s each on 4 vCPUs (AMD EPYC).", "r²SCAN relaxation (4 atoms, 2,700 k-points, 4 steps): 11 s on 16 vCPUs (AMD EPYC).", "r²SCAN single point with band energies (4 atoms, 588 k-points, bands at 270 k-points): 10 s on 4 vCPUs (AMD EPYC).", "Together these used 14 vCPU-minutes."]}}